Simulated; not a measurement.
{"step": "CCN* → CN* + C*", "face": "Al₃Ti(110)", "about": "Part of a survey of atoms and small clusters of C, B, Si and P, some with N or O, which a precursor or co-reactant might leave in the thermal atomic layer deposition of Al3Ti on itself. The slab was cut from the crystal at rev-vdW-DF2's lattice (a = 3.833, c = 8.610 Å), and is 8.1 Å thick, with its lowest 57% of atoms held and Al outermost. In rev-vdW-DF2 it had the lowest surface energy of 23 endings of 9 low-index faces that aren't polar, each in its smallest cell, at chemical potentials midway between those of the film's equilibria with its two neighbouring solids. In rev-vdW-DF2's tests of this slab with Cl, CO and an adatom, a finer k-mesh than the energies' moved an energy of adsorption by up to 0.03 eV (1.9%), a wider cell (where the site was the same) by 0.007 eV (0.5%), and more held layers by 0.07 eV (4.5%), where the percentages are of those energies' mean size.", "method": "Plane-wave PAW DFT in our DFT code. rev-vdW-DF2 made the structures and vibrations, from starts that learned potentials proposed, and r²SCAN+rVV10, optB88-vdW and RPBE are single points on those structures. optB88-vdW is close kin to rev-vdW-DF2, so their agreement shows little, and RPBE has no dispersion, so it binds large fragments too weakly. A star marks what is adsorbed. Each fragment is alone in its cell on a clean face, where a film that grows is crowded and rough. Energies are electronic, with no zero-point energy unless they say so. The slab is Al66Ti18, with its lowest 48 atoms held, in a cell of 1.40 nm² by 22.5 Å, with a dipole correction. Its k-mesh is 2×2 shifted for structures and 3×3 shifted for energies, which are extrapolated from a Gaussian smearing of 0.2 eV. Each energy had a search for lower electronic states. rev-vdW-DF2's also tested for a magnet, and the other methods have spin only where it found one. Wavenumbers are with the slab held still, so by the reduced mass the stretch of a bond to one of its atoms is too low, by up to about half where that atom is much the lighter. Reactants and products are each at their lowest found, and apart, from runs that aren't among those timed here. Atoms count as bonded within 1.22 times the sum of their covalent radii plus 0.1 Å, and hollows of different stacking aren't told apart.", "search": "The learned potential PET-MAD began 18 scans and 40 guesses with the bonds half made, and refined the lowest, which it also tried at 24 other places. Another learned potential climbed from 32 copies of the lowest tops. DFT tried 3 of the lowest paths, and a lower one may exist. Moves between sites and conformers are taken to be faster than the step. One calculator jumped between all these structures, which is the likely cause of any warning on its trajectory's energy.", "known_errors": ["Against 15 barriers of small molecules on Ru, Rh, Ir and NiAl, derived from measurements (three are those of functionals that match molecular beams, one of them RPBE), the mean absolute error was 0.41 eV (46% of the mean size) in rev-vdW-DF2, 0.50 (55%) in r²SCAN+rVV10, 0.35 (39%) in optB88-vdW and 0.16 (18%) in RPBE. On average rev-vdW-DF2 put the 7 from the gas 0.56 eV (77%) too low, the 5 splittings on the surface 0.29 eV (31%) too low and the 3 recombinations 0.28 eV (22%) too high. In rev-vdW-DF2, 29 differences between them of over 0.2 eV (0.87 on average) were 58% off, and 86% had the right sign. So rev-vdW-DF2 missed our pass mark (0.2 eV and 25%, with differences under 50% off and 85% right in sign). RPBE met it. Trends between faces are barely tested. No measured case had a halogen, a precursor or a large ligand, or was on Mo or a silicide.", "No measured case had B, Si, P, a bare cluster or a C–C scission, and the error in an energy of formation grows with each atom.", "A random 162 steps were searched again on PET-MAD alone, about three times as hard and from another seed. In rev-vdW-DF2 its top was over 0.1 eV lower (about 14% of a typical barrier) in 24, and that much higher in 11. Only 10 of the lower ones were converged saddles that lead to the products, and those were at most 0.5 eV lower.", "As a test of the program alone, VASP made r²SCAN+rVV10 single points on the same structures for 1099 steps of smaller fragments without spin. Its barriers differed from our DFT code's by a mean 0.004 eV (0.6% of their mean size), and by at most 0.03."], "outcome": "The top is a saddle that was converged on DFT's forces, with a negative curvature along its mode. DFT relaxations from its two sides gave the structures before and after it. Those could stop at 0.05 eV/Å, so either may be a shelf and no true minimum.", "top_above_the_reactants_eV": {"rev-vdW-DF2": 1.95, "r²SCAN+rVV10": 2.17, "optB88-vdW": 1.93, "RPBE": 2.1, "range": "0.24 eV, 12% of their mean size (0.24 eV without RPBE)"}, "reaction_energy_eV": {"rev-vdW-DF2": 1.23, "r²SCAN+rVV10": 1.41, "optB88-vdW": 1.19, "RPBE": 1.38, "range": "0.22 eV, 17% of their mean size (0.22 eV without RPBE)", "signs": "agree"}, "rates": {"about": "By transition-state theory, at kT/h over the highest in free energy of the top and the two sides, with no tunnelling, diffusion or count of equivalent paths. Where two fragments meet, a constant is per site, and is to be multiplied by both coverages. The adsorbate's atoms vibrate harmonically on a rigid slab, with imaginary modes and those under 50 cm⁻¹ raised to that, which understates the entropy of what is loosely bound.", "°C": [200, 300, 400], "forward": {"rev-vdW-DF2_zero_point_change_to_the_top_eV": -0.09, "rev-vdW-DF2_prefactor_over_the_top_at_300_°C_per_s": "7.9e+12", "log10_rate_constant_per_s": {"rev-vdW-DF2": [-7.0, -3.5, -1.0], "r²SCAN+rVV10": [-9.3, -5.4, -2.6], "optB88-vdW": [-6.8, -3.3, -0.9], "RPBE": [-8.7, -4.8, -2.2], "range": [2.5, 2.1, 1.7], "range_without_RPBE": [2.5, 2.1, 1.7]}}, "backward": {"rev-vdW-DF2_zero_point_change_to_the_top_eV": -0.02, "rev-vdW-DF2_prefactor_over_the_top_at_300_°C_per_s": "1.1e+13", "log10_rate_constant_per_s": {"rev-vdW-DF2": [5.5, 6.8, 7.8], "r²SCAN+rVV10": [5.2, 6.6, 7.6], "optB88-vdW": [5.3, 6.7, 7.6], "RPBE": [5.4, 6.8, 7.8], "range": [0.3, 0.2, 0.2], "range_without_RPBE": [0.3, 0.2, 0.2]}}}, "in_rev-vdW-DF2": {"apart": {"CCN*": "C to 2 Al and 1 Ti; C to 1 Ti; N to 2 Al and 1 Ti", "C*": "C to 3 Al and 1 Ti", "CN*": "C to 2 Al and 1 Ti; N to 2 Al and 1 Ti"}, "along_the_path": {"before": {"eV_against_the_top_on_the_structures_mesh": -0.78, "parting_C1–C2_Å": 1.46, "bonded": "C to 3 Al and 1 Ti; C to 2 Al and 1 Ti; N to 1 Al and 1 Ti"}, "top": {"eV_against_the_top_on_the_structures_mesh": 0.0, "parting_C1–C2_Å": 2.18, "bonded": "C to 3 Al and 1 Ti; C to 2 Al and 1 Ti; N to 1 Al and 1 Ti"}, "after": {"eV_against_the_top_on_the_structures_mesh": -0.41, "parting_C1–C2_Å": 3.13, "bonded": "C to 3 Al and 1 Ti; C to 1 Al and 1 Ti; N to 1 Al and 1 Ti"}}, "at_the_top": {"bonds_to_the_slab_Å": {"C1–Al(s)": [1.96, 2.05, 2.12], "C1–Ti(s)": [2.05], "C2–Al(s)": [1.99, 2.24], "C2–Ti(s)": [2.35], "N3–Al(s)": [1.87], "N3–Ti(s)": [2.21]}, "own_bonds_Å": {"C2–N3": 1.29}, "bader_charge_e": -4.16, "bader_charges_e": {"C1": -2.19, "C2": -0.36, "N3": -1.6}, "work_function_eV": {"clean": 4.3, "with_it": 4.31}, "d_band_centre_of_the_bonded_atoms_when_clean_eV": 1.23, "largest_move_of_a_slab_atom_Å": 0.43, "wavenumbers_cm-1": "311i 252 280 344 466 486 517 554 1352", "structure_Å": "C1 0.00 0.00 0.10; C2 2.11 0.39 0.47; N3 2.81 -0.65 0.75; Ti(s) -1.59 0.03 -1.20; Al(s) 1.11 0.12 -1.51; Al(s) -0.31 2.10 0.11; Al(s) -0.23 -2.04 0.10; Ti(s) 3.77 -0.03 -1.13; Al(s) 2.45 2.33 0.17; Al(s) 2.52 -2.41 0.19"}}, "run_times": ["a search for a fragment's poses with the learned potential PET-MAD (87 atoms): 647 s on 16 vCPUs (Intel Xeon).", "a search for a step's saddles with the learned potential PET-MAD (87 atoms): 954 s on 16 vCPUs (Intel Xeon).", "rev-vdW-DF2 search for a saddle and its ends in our DFT code, with the learned potential PET-MAD choosing the steps, 2 runs (87 atoms): 506 to 754 s each on 16 vCPUs (AMD EPYC, Intel Xeon).", "rev-vdW-DF2 relaxation of a slab in our DFT code (84 atoms): 22 s on 16 vCPUs (AMD EPYC).", "rev-vdW-DF2 single point on a slab in our DFT code, with a search for lower electronic states, 3 runs (84 to 87 atoms): 23 to 285 s each on 16 vCPUs (AMD EPYC).", "r²SCAN+rVV10 single point on a slab in our DFT code, with a search for lower electronic states, 2 runs (84 to 87 atoms): 110 to 164 s each on 16 vCPUs (AMD EPYC, Intel Xeon).", "optB88-vdW single point on a slab in our DFT code, with a search for lower electronic states, 2 runs (84 to 87 atoms): 39 to 43 s each on 16 vCPUs (AMD EPYC).", "RPBE single point on a slab in our DFT code, with a search for lower electronic states, 2 runs (84 to 87 atoms): 31 to 91 s each on 16 vCPUs (AMD EPYC, Intel Xeon).", "searches for saddles and their ends with a learned potential, and not DFT (87 atoms): 22 s on one shared H100.", "rev-vdW-DF2 force constants of an adsorbate by finite differences in our DFT code (87 atoms): 215 s on 16 vCPUs (AMD EPYC)."]}